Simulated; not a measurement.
{"formula": "AlAsO4", "space_group": "C222_1", "property": "relaxed structure and formation energy", "method": {"name": "r²SCAN", "program": "dft", "known_error": "On oxides and halides in our tests, it missed measured formation enthalpies by 0.07 eV per atom and volumes by 1% on average. Its competing phases and elements may have used any of our builds. Put on one zero, their energies agreed within 0.13 meV per atom in nine of ten, but about one magnetic run in fifty ended in another state."}, "notes": ["A learned potential took the relaxation's first steps, and DFT finished it. No distortion of lower symmetry was looked for, except any that an order of spins or orbitals brings, so the crystal may be unstable against one.", "The hull is built from a list of measured and predicted phases of these elements, in the same method. Most of those were relaxed by a learned potential and then loosely by DFT, which in a few left the potential's cell as it was.", "A label such as O1 counts that element's sites, in the structure's order.", "The formation energy is relative to fcc Al, black As (not its usual form) and O₂ molecules.", "The gap in r²SCAN is typically 20 to 30% too narrow, by our tests."], "structure": {"cell": {"a": 7.155, "b": 7.163, "c": 7.096}, "sites": [["Al", "4a", 0.1836, 0, 0], ["As", "4b", 0, 0.3189, 0.25], ["O", "8c", 0.0416, 0.1904, 0.0574], ["O", "8c", 0.184, 0.4551, 0.2979]], "relaxed_in": "r²SCAN", "before_relaxation": {"source": "a calculated one from the Alexandria database", "space_group": "C222_1", "cell": {"a": 7.303, "b": 7.312, "c": 7.278}, "sites": [["Al", "4a", 0.1894, 0, 0], ["As", "4b", 0, 0.313, 0.25], ["O", "8c", 0.047, 0.186, 0.0593], ["O", "8c", 0.1817, 0.4499, 0.3015]]}}, "values": {"formation_energy_eV_per_atom": -2.163, "energy_above_hull_meV_per_atom": 12, "cohesive_energy_eV_per_atom": 5.13, "band_gap_eV": 4.97, "gap_is_direct": true, "least_direct_gap_eV": 4.97, "density_g_per_cm3": 3.03, "volume_Å3_per_atom": 15.16, "magnetic_order": "none", "dimensions_of_bonding": 3, "is_polar": false, "nearest_neighbours_Å": {"As–O": 1.67, "Al–O": 1.75}, "neighbours": {"Al": "4 O at 1.75 Å [AlO₄ tetrahedron, angles 105 to 114°]", "As": "4 O at 1.67 Å [AsO₄ tetrahedron, angles 107 to 113°]", "O1": "1 As at 1.67 Å and 1 Al at 1.75 Å (As–O–Al 136°)", "O2": "1 As at 1.67 Å and 1 Al at 1.75 Å (As–O–Al 134°)"}, "lowest_mixture_of_other_formulas": [{"formula": "As2O5", "space_group": "P2_12_12_1", "share_of_atoms": 0.583, "formation_energy_eV_per_atom": -1.209, "structure_is_from": "the Materials Project"}, {"formula": "Al2O3", "space_group": "R-3c", "share_of_atoms": 0.417, "formation_energy_eV_per_atom": -3.308, "structure_is_from": "the Materials Project"}], "energy_above_that_mixture_meV_per_atom": -79}, "measured": ["Measured on AlAsO4 (alarsite, P3121): density 3.32 g/cm³.", "Measured on AlAsO4 (trigonal, P3121): density 3.25 g/cm³ (298 K).", "Measured on AlAsO4 (trigonal, P3121): density 3.359 g/cm³.", "Measured on AlAsO4 (P3121): formation enthalpy -1431.1 kJ/mol (298.15 K).", "Measured on AlAsO4 (P3121): volume 13.61 Å³/atom (173 K, diffraction).", "Measured on AlAsO4 (P3121): volume 13.68 Å³/atom (diffraction).", "Measured on AlAsO4 (P3121): volume 13.63 Å³/atom (293 K, diffraction)."], "notes_on_the_results": {"notes": ["Through its 4 O, Al shares corners with 4 As. Through its 4 O, As shares corners with 4 Al.", "The crystal lies 12 meV per atom above another structure of this formula, a measured one (COD 9008401) in space group P3_221. That structure has a formation energy of −2.175 eV per atom and 13.8 Å³ per atom, and is listed with 18 atoms in its primitive cell. On its own mesh of k-points, that structure's gap is 5.0 eV in r²SCAN.", "The relaxed crystal is itself among the listed phases, one built by analogy with a form of AlPO₄.", "No moments survive from a start with parallel spins.", "The band gap is direct, at Γ."]}, "run_times": {"relaxation_and_ground_state": ["The learned potential PET-MAD, first guess at the structure, which DFT may not use (12 atoms): 10 s on 4 vCPUs (Intel Xeon).", "r²SCAN single point, 2 runs (12 atoms): 18 s (72 k-points, spin-polarised) and 32 s (216 k-points) on 4 vCPUs (Intel Xeon).", "r²SCAN relaxation (12 atoms, 72 k-points, 5 steps): 29 s on 4 vCPUs (Intel Xeon).", "r²SCAN single point with band energies, 2 runs (12 atoms, 72 k-points): 15 s (bands at 4 k-points) and 21 s (bands at 55 k-points) on 4 vCPUs (Intel Xeon).", "Together these used 8.3 vCPU-minutes."]}}